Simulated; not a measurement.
{"formula": "PaVO4F", "space_group": "C2/m", "property": "magnetic ground state among collinear orders", "method": {"name": "r²SCAN", "program": "dft", "known_error": "On insulators without a U in our tests, it told rightly whether a magnet has a net moment or is an antiferromagnet in 124 of 135, missed measured ordered moments by 0.4 μB on average, and gave an order to 9 of 22 that really have none. Its competing phases and elements may have used any of our builds. Put on one zero, their energies agreed within 0.13 meV per atom in nine of ten, but about one magnetic run in fifty ended in another state."}, "notes": ["The moments are spins alone, and a site's is that within a sphere whose radius is about 0.4 of its atom's shortest bond.", "A label such as O1 counts that element's sites, in the structure's order.", "The values with spin–orbit coupling rest on a further run, with no atom moved and the spins started along c. All the others leave it out.", "Few compounds of Pa have been made, so a missing competing phase is likelier than usual."], "caution": "Some of these results are doubtful; see the notes after them.", "values": {"magnetic_order": "antiferromagnetic", "kind_of_order_is_decided_in_this_method": true, "net_moment_μB_per_formula_unit": 0.0, "site_moments_μB": {"Pa": [0.06, -0.06], "V": [0.63, -0.63], "O1": [0.03, -0.03], "O2": [0.03, -0.03]}, "with_spin_orbit": {"sizes_of_spin_moments_μB": {"V": 0.63}}, "without_it_on_the_same_k_points": {"sizes_of_spin_moments_μB": {"V": 0.63}}, "list_of_orders": [{"order": "the ground state's order (spins opposed in all of the V–V pairs at 4.21 Å, all at 4.44 Å and all at 4.46 Å)", "energy_meV_per_magnetic_atom": -4.1}, {"order": "spins opposed in all of the V–V pairs at 4.21 Å, none at 4.44 Å and none at 4.46 Å", "energy_meV_per_magnetic_atom": -3.0}, {"order": "spins opposed in all of the V–V pairs at 4.21 Å, all at 4.44 Å and half at 4.46 Å", "energy_meV_per_magnetic_atom": -0.9}, {"order": "spins opposed in none of the V–V pairs at 4.21 Å, all at 4.44 Å and none at 4.46 Å", "energy_meV_per_magnetic_atom": -0.1}, {"order": "parallel spins", "energy_meV_per_magnetic_atom": 0}]}, "structure": {"cell": {"a": 9.545, "b": 6.883, "c": 6.808, "beta": 107.46}, "sites": [["Pa", "4i", 0.2204, 0, 0.1101], ["V", "4i", 0.3536, 0, 0.6996], ["O", "4i", 0.2505, 0, 0.4477], ["O", "4i", 0.4575, 0, 0.236], ["O", "8j", 0.2042, 0.311, 0.1487], ["F", "4i", 0.0176, 0, 0.8309]], "relaxed_in": "r²SCAN", "starting_structure": "a calculated one from the Alexandria database"}, "ground_state": {"method": "r²SCAN", "program": "dft", "energy_above_hull_meV_per_atom": 62}, "notes_on_the_results": {"notes": ["By their coarse meshes of k-points, the list's energies can be several meV off.", "Spins are opposed in all of the V–V pairs at 4.21 Å and in all at 4.44 Å. The spins form alternating (001) layers, 2.6 to 3.9 Å apart.", "This is the lowest state found from 13 collinear starts. The list's distances and energies, per V, are from rougher runs with fewer k-points, on the structure relaxed from parallel spins. With the full k-points, and relaxed only where that promised a gain, this state lies 4.1 meV per V below parallel spins. Relaxing this order promised next to no gain, so its structure is the one to which the parallel start relaxed. The list leaves out further states, from +0.6 up.", "Without a U, the gap in r²SCAN of a compound with moments on an open d shell can be several times too narrow."]}}